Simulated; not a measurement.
{"formula": "K3ReTeO8", "space_group": "R3m", "property": "refractive index and optical absorption", "method": {"name": "r²SCAN by independent particles, moved to HSE06's gap, without excitons, local fields, phonons or spin–orbit coupling", "program": "dft", "known_error": "In our tests on 54 crystals with direct gaps over 1.2 eV, it missed the refractive index measured below the gap by 3% on average, while Abbe numbers were about a quarter too high, and absorption near the edge was often only half the measured."}, "notes": ["If p, d or f levels of Re and Te form a band edge, spin–orbit coupling mixes them, which can brighten a weak or forbidden transition, though not one that parity forbids.", "The onsets share the error of HSE06's gap. In our tests on 35 oxides of early transition metals to which it gave over 4 eV, HSE06's gap was always wider than the measured one, mostly an edge of absorption, by 1.0 eV on average.", "Coordinates of k are in the reciprocal axes of the conventional cell.", "The remaining notes are on the crystal's structure and ground state.", "The gap in r²SCAN is typically 20 to 30% too narrow, by our tests."], "structure": {"cell": {"a": 6.074, "c": 21.297}, "sites": [["K", "3a", 0, 0, 0], ["K", "3a", 0, 0, 0.1884], ["K", "3a", 0, 0, 0.3922], ["Re", "3a", 0, 0, 0.5975], ["Te", "3a", 0, 0, 0.7897], ["O", "3a", 0, 0, 0.5165], ["O", "3a", 0, 0, 0.8754], ["O", "9b", 0.1623, 0.8377, 0.7602], ["O", "9b", 0.1781, 0.8219, 0.2911]], "relaxed_in": "r²SCAN", "starting_structure": "a calculated one, made by putting other elements into a structure from the Materials Project or the Crystallography Open Database and relaxing it with the learned potential PET-OMat"}, "values": {"refractive_index_at_long_wavelengths": 1.74, "electronic_permittivity": 3.03, "refractive_index_at_589_nm": 1.77, "refractive_index_at_589_nm_by_polarisation": {"across c": 1.77, "along c": 1.78}, "birefringence_at_long_wavelengths": 0.01, "birefringence_at_589_nm": 0.01, "abbe_number": 34, "onset_of_direct_absorption_at_1_per_μm_eV": 4.97, "onset_above_band_gap_eV": 0.15, "onset_of_direct_absorption_at_10_per_μm_eV": 5.57, "direct_absorption_at_589_nm_per_μm": 0, "efficiency_of_an_ideal_solar_cell_0.5_μm_thick_by_direct_absorption_percent": 0.0}, "ground_state": {"method": "r²SCAN", "program": "dft", "energy_above_hull_meV_per_atom": 21, "magnetic_order": "none"}, "notes_on_the_results": {"notes": ["Every transition is moved up by 1.17 eV, which makes the least direct gap 4.85 eV, as in HSE06. The band gap in HSE06 is 4.82 eV, and without phonons nothing is absorbed between the two.", "The transition across r²SCAN's least direct gap, at the zone-boundary point k = (0, 0, 1.5), is forbidden or nearly so: its Kane energy 2|p|²/m is under 0.01 eV. The first transition at that point whose mean Kane energy is 1 eV or more lies 1.06 eV higher.", "The polarisations' onsets lie close together: their spread, from where one reaches 1 per μm to where all do, is 0.08 eV.", "Up to 12 eV, the mean ε₂, smoothed by 0.1 eV, has 5 peaks, of which the lowest in energy and the most prominent are 7.4 at 6.5 eV, 3.2 at 7.2 eV, 4.6 at 9.3 eV and 4.3 at 10.6 eV."]}, "run_times": {"this_property": ["HSE06 single point with band energies (13 atoms, 25 k-points, bands at 4 k-points): 11 s on 16 vCPUs (AMD EPYC).", "r²SCAN single point with independent-particle optics (13 atoms, 108 k-points, 104 bands, k·p interpolation between the k-points): 44 s on 4 vCPUs (Intel Xeon).", "r²SCAN single point with independent-particle optics (13 atoms, 108 k-points, 1 k-point for the optics, 31 empty bands): 30 s on 4 vCPUs (Intel Xeon).", "Together these used 7.9 vCPU-minutes."]}}